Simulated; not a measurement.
{"formula": "NaMnF3", "space_group": "Pnma", "property": "relaxed structure and ground state", "method": {"name": "rVV10", "program": "VASP 6.6.1", "in_general": "The crystal is relaxed with density functional theory in VASP, a plane-wave PAW code, using rVV10, a nonlocal van der Waals functional, with spin. DFT starts from a learned potential's guess (PET-MAD or PET-OMat) where that lies near the starting structure, and from the starting structure too where the guess goes far. A few collinear magnetic orders are tried wherever a moment survives, and the relaxation keeps the starting symmetry unless such an order lowers it. All this is at 0 K, for perfectly ordered crystals, without zero-point energy, spin–orbit coupling or a Hubbard U. VASP gives the energies, forces and stresses, and our own optimiser moves the atoms and the cell, with the stress corrected for the finite cutoff.", "caveats": ["This functional's exchange is a GGA's, which makes a magnetic insulator's gap far too narrow, or closes it. In our test rev-vdW-DF2 gave NiCl₂ 1.0 eV, where HSE06 gave 4.2."]}, "notes": ["This functional's exchange is a GGA's, which makes a magnetic insulator's gap far too narrow, or closes it. In our test rev-vdW-DF2 gave NiCl₂ 1.0 eV, where HSE06 gave 4.2."], "structure": {"cell": {"a": 5.777, "b": 8.008, "c": 5.533}, "sites": [["Na", "4c", 0.0604, 0.25, 0.5173], ["Mn", "4a", 0, 0, 0], ["F", "4c", 0.4447, 0.25, 0.3772], ["F", "8d", 0.1952, 0.5646, 0.3098]], "relaxed_in": "rVV10", "starting_structure": "a measured one from the Crystallography Open Database", "before_relaxation": {"space_group": "Pnma", "cell": {"a": 5.747, "b": 8.004, "c": 5.548}, "sites": [["Na", "4c", 0.0532, 0.25, 0.4926], ["Mn", "4a", 0, 0, 0], ["F", "4c", 0.4466, 0.25, 0.3792], ["F", "8d", 0.1935, 0.5578, 0.3124]]}}, "values": {"volume_Å3_per_atom": 12.8, "density_g_per_cm3": 3.5, "formation_energy_eV_per_atom": -2.632, "band_gap_eV": 1.91, "least_direct_gap_eV": 2.04, "magnetic_order": "antiferromagnetic", "net_spin_moment_μB_per_formula_unit": 0.0, "largest_atomic_spin_moment_μB": 4.12}, "measured": ["Measured at an unlisted temperature: a = 5.747 Å, b = 8.004 Å and c = 5.548 Å (Ricerca Scientifica 39, 21, 1969; COD 1527946). The relaxed volume is 0.3% larger. In the measured cell, the relaxed fractional coordinates put every atom within 0.15 Å of its measured place."], "notes_on_the_results": {"notes": ["Relaxed NaMnF₃: space group Pnma, 20 atoms in the primitive cell, 12.80 Å³ per atom, 3.50 g/cm³", "Neighbours: Na has 8 F at 2.28 to 2.88 Å [1 more F at 3.42 Å]. Mn has 6 F (4 at 2.12 and 2 at 2.14 Å) [MnF₆ octahedron, angles 87 to 93°]. F1 has 2 Mn at 2.14 Å and 2 Na at 2.28 and 2.35 Å. F2 has 2 Mn at 2.12 Å and 3 Na (1 at 2.30, 1 at 2.61 and 1 at 2.88 Å). The shortest Na–Mn distance is 3.24 Å, Na–Na 3.87 Å and Mn–Mn 4.00 Å.", "Formation energy: −2.632 eV per atom, from bcc Na (space group Im-3m), antiferromagnetic γ-Mn (space group I4/mmm, not its usual form) and F₂ molecules.", "Magnetism: antiferromagnetic, with no net moment. Spins are opposed in all of the Mn–Mn pairs at 4.00 Å and in none at 5.53 Å. The spins form alternating (110) layers, 2.3 Å apart. The pairs that F bridges at over 140° are Mn–F–Mn at 4.00 Å (142°), all opposed. The moments within atomic spheres, whose radii are about 0.4 of each atom's shortest bond and so grow with it, are Mn ±4.12 μB.", "This is the lowest state found from 17 collinear starts. On the structure relaxed from parallel spins, rougher runs with fewer k-points give the states these energies in meV per Mn, by the share of Mn–Mn pairs that are opposed: this order (all at 4.01 Å, none at 5.54 Å and none at 5.67 Å), −65; 5/6 at 4.01 Å, none at 5.54 Å and half at 5.67 Å, −56; 2/3 at 4.01 Å, none at 5.54 Å and all at 5.67 Å, −46; 2/3 at 4.01 Å, none at 5.54 Å and half at 5.67 Å, −44; parallel, 0. With each relaxed and with the full k-points, this state lies 67 meV per Mn below parallel spins. The list leaves out further states, from −41 up.", "Band gap (rVV10): 1.91 eV, indirect, from the zone-boundary point k = (0, 0.5, 0.5) to Γ. The least direct gap is 2.04 eV, at Γ. Here k is in the reciprocal axes of the conventional cell."]}, "run_times": {"this_calculation": ["VASP, rVV10 single point, 22 runs (spin-polarised): from 56 s (20 atoms, 24 k-points, light settings) to 6.4 min (40 atoms, 16 k-points, light settings) on 32 vCPUs, summing to 67 min.", "The learned potential PET-OMat, finite-difference Hessian to precondition DFT's relaxation, 2 runs (20 atoms): 11 to 12 s each on 4 vCPUs (AMD EPYC).", "VASP, rVV10 relaxation, 2 runs (20 atoms, 24 k-points, spin-polarised): 3.9 min (3 steps) and 5.5 min (4 steps) on 32 vCPUs.", "VASP, rVV10 single point with band energies (20 atoms, 90 k-points, bands at 110 k-points, spin-polarised): 9.2 min on 32 vCPUs (Intel Xeon).", "Together these used 46 vCPU-hours."]}}